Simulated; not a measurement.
{"formula": "SrMg2Au", "space_group": "Cmcm", "property": "relaxed structure and formation energy", "method": {"name": "r²SCAN", "program": "our DFT code", "known_error": "On alloys and other crystals with few anions or none in our tests, it missed measured formation enthalpies by 0.05 eV per atom and volumes by 1.5% on average."}, "notes": ["A learned potential took the relaxation's first steps, and DFT finished it. No distortion of lower symmetry was looked for, except any that an order of spins or orbitals brings, so the crystal may be unstable against one.", "The values with spin–orbit coupling rest on a further run, with no atom moved. All the others leave it out. In our tests on six compounds, our DFT code and VASP differed by 0.01 eV per atom on average in the coupling's effect on the formation energy.", "The hull is built from a list of measured and predicted phases of these elements, in the same method. Most of those were relaxed by a learned potential and then loosely by DFT, which in a few left the potential's cell as it was.", "In our tests the cohesive energies of 22 transition metals missed by 0.4 eV per atom on average, and a compound carries its elements' errors in proportion.", "The states at the Fermi level are averaged over about 0.1 eV.", "The formation energy is relative to fcc Sr (ferromagnetic in r²SCAN, unlike the real metal; the moments lower it by about 8 meV per atom), hcp Mg and fcc Au.", "Our list of phases has no other structure of this formula, so none was compared."], "values": {"formation_energy_eV_per_atom": -0.503, "energy_above_hull_meV_per_atom": 0, "cohesive_energy_eV_per_atom": 2.66, "band_gap_eV": 0.0, "states_at_fermi_level_per_eV_per_atom": 0.51, "unenhanced_sommerfeld_coefficient_mJ_per_K2_per_mol_of_atoms": 1.19, "density_g_per_cm3": 5.29, "volume_Å3_per_atom": 26.17, "magnetic_order": "none", "formation_energy_with_spin_orbit_eV_per_atom": -0.517, "band_gap_with_spin_orbit_eV": 0.0, "states_at_fermi_level_with_spin_orbit_per_eV_per_atom": 0.5, "dimensions_of_bonding": 3, "is_polar": false, "nearest_neighbours_Å": {"Mg–Au": 2.83, "Sr–Au": 3.21}, "neighbours": {"Sr": "3 Au (1 at 3.21 and 2 at 3.31 Å) and 10 Mg (2 at 3.60, 4 at 3.62 and 4 at 3.67 Å)", "Mg": "3 Au (2 at 2.83 and 1 at 2.85 Å), 3 Mg (2 at 3.11 and 1 at 3.20 Å) and 5 Sr (1 at 3.60, 2 at 3.62 and 2 at 3.67 Å)", "Au": "6 Mg (4 at 2.83 and 2 at 2.85 Å) and 3 Sr (1 at 3.21 and 2 at 3.31 Å)"}, "lowest_mixture_of_other_formulas": [{"formula": "SrMg4Au2", "space_group": "P4_2/mnm", "share_of_atoms": 0.438, "formation_energy_eV_per_atom": -0.538, "structure_is_from": "Alexandria"}, {"formula": "SrMgAu", "space_group": "Pnma", "share_of_atoms": 0.375, "formation_energy_eV_per_atom": -0.631, "structure_is_from": "OQMD"}, {"formula": "SrMg2", "space_group": "P6_3/mmc", "share_of_atoms": 0.188, "formation_energy_eV_per_atom": -0.111, "structure_is_from": "the Materials Project"}], "energy_above_that_mixture_meV_per_atom": -10}, "structure": {"cell": {"a": 4.408, "b": 11.366, "c": 8.356}, "sites": [["Sr", "4c", 0, 0.0526, 0.25], ["Mg", "8f", 0, 0.3362, 0.0583], ["Au", "4c", 0, 0.7702, 0.25]], "relaxed_in": "r²SCAN", "before_relaxation": {"source": "a calculated one from the Materials Cloud three-dimensional crystals database, as copied in the data set Massive Atomic Diversity", "space_group": "Cmcm", "cell": {"a": 4.389, "b": 11.086, "c": 8.317}, "sites": [["Sr", "4c", 0, 0.0549, 0.25], ["Mg", "8f", 0, 0.3399, 0.0577], ["Au", "4c", 0, 0.7706, 0.25]]}}, "notes_on_the_results": {"notes": ["The relaxed crystal is itself among the listed phases, one from OQMD.", "No moments survive from a start with parallel spins."]}, "run_times": {"relaxation_and_ground_state": ["Our DFT code, r²SCAN single point, 4 runs (8 atoms): from 7 s (162 k-points, light settings) to 37 s (162 k-points, spin-polarised, light settings) on 4 vCPUs (AMD EPYC), summing to 88 s.", "Our DFT code, r²SCAN relaxation (8 atoms, 240 k-points, 6 steps): 23 s on 16 vCPUs (Intel Xeon).", "Our DFT code, r²SCAN single point with band energies (8 atoms, 240 k-points, bands at 193 k-points): 6 s on 16 vCPUs (AMD EPYC).", "Our DFT code, r²SCAN single point with density of states (8 atoms, 96 k-points, 768-point k-mesh for the density of states): 23 s on 4 vCPUs (Intel Xeon).", "Our DFT code, r²SCAN+SOC single point with density of states (8 atoms, 96 k-points, 768-point k-mesh for the density of states): 1.8 min on 16 vCPUs (Intel Xeon).", "Together these used 43 vCPU-minutes."]}}